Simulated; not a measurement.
{"formula": "BaCa2LaRu", "space_group": "P4/mmm", "property": "magnetic moments under pressure", "method": {"name": "r²SCAN, from cells of slightly less and more volume with the shape and atoms relaxed, at 0 K", "program": "dft", "known_error": "In our tests of r²SCAN on three strongly magnetic metals, the net moment's fall with pressure was within 12% of the measured one in two of them, but three times too small in YFe₂, and in 29 crystals whose d ln m/d ln V was 1 or more, another meta-GGA found no magnetic order in half, and typically differed by a factor of two in the rest."}, "notes": ["The remaining notes are on the crystal's structure and ground state.", "r²SCAN can give a metal moments that are too large, or that the real one lacks, and can choose the wrong order."], "caution": "The crystal's structure or ground state is in some doubt; see the notes after the results.", "values": {"log_moment_slope_with_log_volume": 1.6, "hydrostatic_bulk_modulus_GPa": 26.8}, "structure": {"cell": {"a": 5.984, "c": 5.214}, "sites": [["Ba", "1a", 0, 0, 0], ["Ca", "2e", 0, 0.5, 0.5], ["La", "1c", 0.5, 0.5, 0], ["Ru", "1d", 0.5, 0.5, 0.5]], "relaxed_in": "r²SCAN", "starting_structure": "a calculated one from the Alexandria database"}, "ground_state": {"method": "r²SCAN", "program": "dft", "energy_above_hull_meV_per_atom": 72, "magnetic_order": "ferromagnetic", "kind_of_order_is_decided_in_this_method": false}, "notes_on_the_results": {"notes": ["With 2% less and more volume (steps of 0.02 in ln V), and the shape and atoms relaxed, in the same magnetic order, the pressure changes by +0.55 and −0.52 GPa, which is a bulk modulus of 26.8 GPa. Each 1% of volume changes a by 0.44% and c by 0.11%.", "The integral of the spin density's size, which is 0.33 μB per atom, changes by −3.34% when squeezed and by +3.06% when stretched, so d ln m/d ln V is 1.60. The net moment changes by +0.001 and −0.004 μB per formula unit.", "The remaining notes are on the crystal's structure and ground state.", "The magnetic order is undecided, since the lowest states are too close to rank with confidence."]}, "run_times": {"this_property": ["r²SCAN relaxation in a fixed cell, 5 runs (5 atoms, 490 k-points, spin-polarised, 1 step): 10 to 12 s each on 16 vCPUs (AMD EPYC), summing to 53 s."]}}